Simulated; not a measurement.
{"formula": "NaYTe4O10", "space_group": "P4_2/nbc", "property": "orbital make-up of the electronic states", "method": {"name": "r²SCAN, with Löwdin's projections of the states", "program": "our DFT code", "known_error": "In our tests on 61 crystals, our DFT code and VASP agreed within 0.05 eV on a centre and 1 point on a share nine times in ten, but another choice of orbitals often changes a share by 10 to 60% of itself, and typically moves a centre by 0.1 eV, or by 0.3 for an early metal's d and 0.7 for a metal's p."}, "notes": ["Our DFT code projects the states on free atoms' orbitals, made orthogonal by Löwdin's method, and our own script averages over energy, so counts and shares are approximate.", "A shell's centre is the mean energy of the middle 80% of its filled states, over all its element's atoms, and its marks are the means around their 10% and 90% points. Its count includes its share of the bonds, so a formally empty shell has one too.", "What a shell has below the lowest energy that is counted, as in the 2s bands of N, O and F, is left out, so its count can be short.", "Energies are from the valence-band top, and states are counted down to −12 eV, or −17 for Te 5s. A shell may have gaps between its marks, so its centre is a mean and needn't be a level. Weight in a distant band can pull a mark far out, and the centre too.", "The shares of the highest filled and the lowest empty state are means over any states that are degenerate with them. Those within 0.3 eV can differ, since a flatter band nearby can outweigh that state.", "The rest of the states lies in shells that aren't named, such as most elements' outer s, or in no orbital, as between the atoms. Most metals' empty p shells aren't projected on, so their neighbours' counts and shares take in part of that weight.", "The d shell of Y is wide enough to take in part of the neighbours' states, so its weight in the filled states can be too high.", "These states are calculated without spin–orbit coupling, which would split Te 5p.", "The remaining notes are on the crystal's structure and ground state.", "The gap in r²SCAN is typically 20 to 30% too narrow, by our tests."], "structure": {"origin_choice": 2, "cell": {"a": 8.987, "c": 13.429}, "sites": [["Na", "4c", 0.25, 0.25, 0.25], ["Y", "4a", 0.25, 0.25, 0], ["Te", "16k", 0.0343, 0.5574, 0.1208], ["O", "8j", 0.5473, 0.5473, 0.25], ["O", "16k", 0.0299, 0.1245, 0.9477], ["O", "16k", 0.0936, 0.1695, 0.3716]], "relaxed_in": "r²SCAN", "starting_structure": "a measured one from the Crystallography Open Database"}, "values": {"filled_shells": {"Y 4d": {"electrons_per_atom": 1.1, "centre_eV": -2.9, "lower_mark_eV": -6.1, "upper_mark_eV": -1.2}, "Te 5s": {"electrons_per_atom": 1.3, "centre_eV": -7.8, "lower_mark_eV": -10.3, "upper_mark_eV": -0.8}, "Te 5p": {"electrons_per_atom": 1.9, "centre_eV": -3.84, "lower_mark_eV": -6.0, "upper_mark_eV": -0.9}, "O 2p": {"electrons_per_atom": 5.0, "centre_eV": -2.25, "lower_mark_eV": -5.5, "upper_mark_eV": -0.6}}, "shares_within_0.3_eV_of_the_valence_band_top_percent": {"O 2p": 73, "Te 5p": 12, "Te 5s": 11, "the rest": 3}, "shares_within_0.3_eV_of_the_conduction_band_bottom_percent": {"Te 5p": 69, "O 2p": 9, "Y 4d": 1, "the rest": 21}, "shares_of_the_highest_filled_state_percent": {"O 2p": 68, "Te 5p": 15, "Te 5s": 14, "the rest": 3}, "shares_of_the_lowest_empty_state_percent": {"Te 5p": 71, "O 2p": 6, "Y 4d": 1, "the rest": 22}}, "ground_state": {"method": "r²SCAN", "program": "our DFT code", "energy_above_hull_meV_per_atom": 0, "magnetic_order": "none"}, "run_times": {"this_property": ["Our DFT code, r²SCAN single point with density of states (64 atoms, 3×3×3 k-mesh, 245-point k-mesh for the density of states): 3.2 min on 16 vCPUs (Intel Xeon)."]}}